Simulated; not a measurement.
{"formula": "WNiSi", "space_group": "Pnma", "property": "electric field gradients and quadrupole couplings", "method": {"name": "r²SCAN", "program": "our DFT code", "known_error": "In our tests on 74 crystals, 83 quadrupole couplings of various elements lay typically 10% from the measured ones, and within 25% four times in five, though small ones can be far off."}, "notes": ["The gradients are for atoms at rest. Vzz is the tensor's principal value of largest size. A coupling is the size of eQVzz/h, for the isotope's tabulated quadrupole moment Q (Stone, IAEA, INDC(NDS)-0833, 2021).", "Spin–orbit coupling is left out, which can move the gradients at and beside W. In our tests it moved some heavy elements' by next to nothing, and Bi's in Bi₂Se₃ by over half.", "The gradient at Ni is less sure than the known error says. In our repeats of gradients over 0.3 × 10²¹ V/m² that passed our other checks, our DFT code's and VASP's sizes differed by over a quarter at 17 of 48 sites of Ni and 12 of 44 of Ir, against 4% of all others.", "We haven't compared a gradient at W with measurement, so the known error doesn't cover it."], "caution": "Some of these results are doubtful; see the notes after them.", "values": {"sites": {"W": {"Vzz_1e21_V_per_m2": 11.1, "asymmetry": 0.08}, "Ni": {"Vzz_1e21_V_per_m2": 0.97, "asymmetry": 0.77, "Vzz_axis": "at 53° to its shortest bond (to Si)", "isotope": "61Ni", "quadrupole_coupling_size_MHz": 3.81, "highest_NQR_line_MHz": 2.08}, "Si": {"Vzz_1e21_V_per_m2": 1.3, "asymmetry": 0.26}}}, "structure": {"cell": {"a": 6.023, "b": 3.59, "c": 6.954}, "sites": [["W", "4c", 0.0185, 0.25, 0.1672], ["Ni", "4c", 0.1566, 0.25, 0.5698], ["Si", "4c", 0.2844, 0.25, 0.8793]], "relaxed_in": "r²SCAN", "starting_structure": "a calculated one from the Open Quantum Materials Database"}, "ground_state": {"method": "r²SCAN", "program": "our DFT code", "energy_above_hull_meV_per_atom": 67, "magnetic_order": "none"}, "notes_on_the_results": {"notes": ["By Löwdin's projections, Ni's d orbitals hold 8.88 electrons, and dxy + dx²−y² − (dxz + dyz)/2 − dz² is +0.06, with z along the axis of Vzz. These counts move charge from anions to cations, so they compare only between sites with like neighbours, and to about 0.03 electron. A positive imbalance makes Vzz more positive, but uneven p orbitals, which aren't counted, often outweigh it.", "At W and Si, a coarser mesh of k-points may change the gradient by up to a quarter, or by 0.04 × 10²¹ V/m² where it is small.", "The remaining notes are on the crystal's structure and ground state.", "The crystal lies 67 meV per atom above another structure of this formula, one from our own calculations in space group Cmcm.", "Spin–orbit coupling takes the ground state's density of states at the Fermi level from 0.31 to 0.23 per eV per atom."]}, "run_times": {"this_property": ["Our DFT code, r²SCAN single point with electric field gradients (12 atoms, 1,232 k-points): 12 s on 16 vCPUs (AMD EPYC).", "Our DFT code, r²SCAN single point with electric field gradients (12 atoms, 588 k-points): 23 s on 4 vCPUs (AMD EPYC).", "Our DFT code, r²SCAN single point (12 atoms, 588 k-points): 38 s on 4 vCPUs (AMD EPYC).", "Together these used 7.3 vCPU-minutes."]}}